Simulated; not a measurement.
{"formula": "PaMo2O8", "space_group": "Cm", "property": "relaxed structure and formation energy", "method": {"name": "r²SCAN", "program": "dft", "known_error": "On compounds of Pa to Cm in our tests, with or without rVV10, it missed over 50 measured formation enthalpies by 0.07 to 0.08 eV per atom and 147 volumes by 2.2% on average. Its competing phases and elements may have used any of our builds. Put on one zero, their energies agreed within 0.13 meV per atom in nine of ten, but about one magnetic run in fifty ended in another state."}, "notes": ["The values with spin–orbit coupling rest on a further run, with no atom moved and the spins started along c. All the others leave it out. With Pa to Cm we haven't tested the coupling's effect on the formation energy against measurement, and it can differ much between functionals and between programs.", "The hull is built from a list of measured and predicted phases of these elements, in the same method. Most of those were relaxed by a learned potential and then loosely by DFT, which in a few left the potential's cell as it was.", "In our tests the cohesive energies of 22 transition metals missed by 0.4 eV per atom on average, and a compound carries its elements' errors in proportion.", "In our tests the cohesive energies of Th to Cm missed by up to 1 eV per atom.", "A label such as Mo1 counts that element's sites, in the structure's order.", "The formation energy is relative to tetragonal Pa, bcc Mo and O₂ molecules.", "Our list of phases has no other structure of this formula, so none was compared.", "Few compounds of Pa have been made, so a missing competing phase is likelier than usual.", "Protactinium has no stable isotope, so this crystal is radioactive.", "r²SCAN can choose the wrong magnetic order, or give one to a crystal that really has none."], "caution": "Some of these results are doubtful; see the notes after them.", "structure": {"cell": {"a": 9.925, "b": 6.251, "c": 6.153, "beta": 95.75}, "sites": [["Pa", "2a", 0, 0, 0], ["Mo", "2a", 0.3546, 0, 0.3232], ["Mo", "2a", 0.632, 0, 0.6948], ["O", "2a", 0.1757, 0, 0.2825], ["O", "2a", 0.4109, 0, 0.6027], ["O", "2a", 0.6511, 0, 0.424], ["O", "2a", 0.8195, 0, 0.8074], ["O", "4b", 0.0974, 0.2399, 0.8362], ["O", "4b", 0.4115, 0.2344, 0.1976]], "relaxed_in": "r²SCAN", "before_relaxation": {"source": "a calculated one from the Alexandria database", "space_group": "Cm", "cell": {"a": 10.056, "b": 6.301, "c": 6.783, "beta": 97.52}, "sites": [["Pa", "2a", 0, 0, 0], ["Mo", "2a", 0.3689, 0, 0.3061], ["Mo", "2a", 0.625, 0, 0.7084], ["O", "2a", 0.19, 0, 0.239], ["O", "2a", 0.4123, 0, 0.5703], ["O", "2a", 0.6724, 0, 0.4726], ["O", "2a", 0.8082, 0, 0.8594], ["O", "4b", 0.0796, 0.2381, 0.8352], ["O", "4b", 0.4341, 0.234, 0.2003]]}}, "values": {"formation_energy_eV_per_atom": -2.574, "energy_above_hull_meV_per_atom": 92, "cohesive_energy_eV_per_atom": 6.24, "band_gap_eV": 0.57, "gap_is_direct": false, "least_direct_gap_eV": 0.66, "density_g_per_cm3": 4.82, "volume_Å3_per_atom": 17.26, "magnetic_order": "ferromagnetic", "kind_of_order_is_decided_in_this_method": false, "net_moment_μB_per_formula_unit": 1.0, "formation_energy_with_spin_orbit_eV_per_atom": -2.583, "band_gap_with_spin_orbit_eV": 0.53, "dimensions_of_bonding": 3, "is_polar": true, "nearest_neighbours_Å": {"Mo–O": 1.7, "Pa–O": 2.05}, "neighbours": {"Pa": "6 O at 2.05 to 2.34 Å [PaO₆ octahedron, uneven bonds, angles 84 to 98°]", "Mo1": "4 O (1 at 1.75 and 3 at 1.77 Å) [MoO₄ tetrahedron]", "Mo2": "5 O (4 at 1.70 to 1.92 and 1 at 2.21 Å) [MoO₅ trigonal bipyramid]", "O1, O5 and O6": "1 Mo at 1.77 to 1.89 Å and 1 Pa at 2.10 to 2.34 Å", "O2": "2 Mo at 1.75 and 2.21 Å (117° apart)", "O3": "1 Mo at 1.70 Å", "O4": "1 Mo at 1.92 Å and 1 Pa at 2.05 Å"}, "shortest_distances_of_other_pairs_Å": {"Mo–Mo": 3.4, "Pa–Mo": 3.87}, "lowest_mixture_of_other_formulas": [{"formula": "PaMo5O16", "space_group": "P2", "share_of_atoms": 0.667, "formation_energy_eV_per_atom": -2.392, "structure_is_by_analogy": true}, {"formula": "Pa2Mo2O11", "space_group": "P-1", "share_of_atoms": 0.227, "formation_energy_eV_per_atom": -2.916, "structure_is_from": "our own calculations"}, {"formula": "Pa2O5", "space_group": "R-3m", "share_of_atoms": 0.106, "formation_energy_eV_per_atom": -3.848, "structure_is_from": "our own calculations"}], "energy_above_that_mixture_meV_per_atom": 92}, "notes_on_the_results": {"notes": ["DFT reaches this structure both by itself and after a learned potential has taken the relaxation's first steps. No distortion of lower symmetry was looked for, except any that an order of spins or orbitals brings, so the crystal may be unstable against one.", "Another state ties with parallel spins, which are shown by convention.", "Through its 6 O, Pa shares corners with 6 Mo. Through its 4 O, Mo1 shares corners with 3 Pa and 1 Mo (Mo–O–Mo 117°). Through its 5 O, Mo2 shares corners with 3 Pa and 1 Mo (Mo–O–Mo 117°).", "The strongest bonds, judged by their lengths, form a three-dimensional network, which would be layers without the Mo–O bonds of 2.21 Å or more.", "The magnetic order is undecided, since the lowest states are too close to rank with confidence.", "The band gap is indirect, from a point near k = (0.48, 0.44, 0.33) to the zone-boundary point k = (0, 0, 0.5). Both edges of the gap belong to the majority spin. The least direct gap within one spin lies at the zone-boundary point k = (0, 0, 0.5). Here k is in the reciprocal axes of the conventional cell.", "Spin–orbit coupling changes the gap by at most a third, and on average narrows the direct gaps by under a third of the least one, so the bands are taken not to be inverted by it.", "Without a U, the gap in r²SCAN of a compound with moments on an open d shell can be several times too narrow."]}, "run_times": {"relaxation_and_ground_state": ["The learned potential PET-MAD, first guess at the structure, which DFT may not use (11 atoms): 12 s on 4 vCPUs (AMD EPYC).", "r²SCAN single point, 9 runs: from 8 s (11 atoms, 50 k-points, spin-polarised) to 26 s (22 atoms, 30 k-points, spin-polarised, light settings) on 4 vCPUs, summing to 2.4 min.", "r²SCAN single point, 14 runs (spin-polarised): from 10 s (22 atoms, 32 k-points, light settings) to 46 s (22 atoms, 72 k-points, light settings) on 16 vCPUs, summing to 4.9 min.", "r²SCAN relaxation, 6 runs (spin-polarised): from 7 s (11 atoms, 48 k-points, 2 steps) to 4.0 min (11 atoms, 240 k-points, 25 steps) on 16 vCPUs, summing to 5.7 min.", "r²SCAN single point with band energies, 2 runs (11 atoms, 240 k-points, spin-polarised): 26 s (bands at 39 k-points) and 42 s (bands at 208 k-points) on 16 vCPUs (Intel Xeon).", "r²SCAN single point with band energies (11 atoms, 60 k-points, bands at 16 k-points, spin-polarised): 12 s on 4 vCPUs (AMD EPYC).", "r²SCAN+SOC single point with band energies, 2 runs (11 atoms, 60 k-points): 16 s (bands at 16 k-points) and 34 s (with a search for the band edges over many further k-points) on 16 vCPUs (Intel Xeon).", "Together these used 3.5 vCPU-hours."]}}